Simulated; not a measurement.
{"material": "amorphous SiO₂/largely crystalline HfO₂ with an oxide layer of 75% P and 25% Y", "family": "dipole layers between amorphous silica and largely crystalline hafnia", "design": {"dopant": "P", "codopant": "Y", "share": 25}, "added_cations_1e14_per_cm2": {"P": 5.44, "Y": 1.81}, "method": "Learned potentials made this structure. NEP89 quenched the two films, and PET-MAD relaxed them, and then, with every mass set to 25 u, melted the middle of the stack at 5000 K, held it at 3200 K for 4.5 ps, cooled it to 1400 K in 9 ps and then to 100 K, and relaxed it. r²SCAN at 500 eV (PAW, Γ point, dipole correction) then relaxed it for up to 12 steps, towards 0.12 eV/Å. Atoms tagged 0 stayed where the potentials put them, and those tagged 2 moved as one body. The undoped stacks' and crystalline oxides' values were calculated beforehand in the DFT code, with the same PAW files. A threshold shift is the vacuum step of a blank, which is the same stack with a layer of HfO₂, less this stack's. Each film's order is measured by the strongest Bragg peak of its outermost 12 cations, which is 1 in a perfect crystal. With only that many atoms, even a glass has a sizeable peak by chance. They are mostly atoms that are held during the melt, so either film can be less ordered nearer the layer. A cell counts only if a chain of bonds to oxygen joins the silica to the hafnia. By our own rule, a bond is within 1.25 times the sum of two covalent radii, or 3.1 Å for Ag, Cd, Hg, Tl, Pb, Bi and Po. This test wasn't applied to the blank's cells, or to those of the check against measurements. In trials with P alone, no chain of bonds joined the silica to the hafnia in 3 of 16 cells. The shift of such a cell is that of two separate faces with the oxide between them, and not of a bonded gate stack.", "check_against_measurements": "This method missed its check: for six elements, differences between mean shifts were 0.32 V off, where 0.25 was allowed and predicting no change gives 0.44. That supports a large change's direction, and not its size. The other quantities are unchecked. No measured shift was compared for P. Measured with Y alone, in other stacks: −0.14 V for 0.1 nm of its oxide, and −0.22 V for 0.7 nm (Zheng et al., IEEE Transactions on Electron Devices, 2022).", "limits": "There is no silicon channel, gate metal or fixed charge, and the layer was put at the interface by hand. The potentials have no explicit long-range electrostatics. PET-MAD's energies favour large dipoles more than r²SCAN's do, so it probably exaggerates differences between layers. The slab's free faces can set its gap. The melt's height is fixed by an assumed volume for each oxide, which the added thickness mostly repeats.", "zero_of_the_shifts": "The blank only adds HfO₂ to HfO₂, which should shift nothing, yet its vacuum step lies 0.26 ± 0.05 V from that of the stack with no layer, for an unknown cause. So the zero of these shifts is unsure by about that much, and those from the blank were mostly more negative than the measured ones.", "threshold_shift_of_all_cells_V": {"mean": -0.42, "standard_error": 0.111, "cells": 114, "mean_from_the_stack_with_no_layer": -0.139}, "r2SCAN": {"vacuum_step_hafnia_less_silica_eV": -1.143, "slab_gap_eV": 3.892, "highest_filled_state_shares": {"Si": 0.0, "O": 0.95, "Hf": 0.01, "P": 0.04, "Y": 0.01}, "lowest_empty_state_shares": {"Si": 0.0, "O": 0.39, "Hf": 0.6, "P": 0.0, "Y": 0.0}, "threshold_shift_V": -0.401, "largest_force_left_eV_per_angstrom": 0.355, "dopants": {"P": {"effective_coordination_number": 3.88, "oxygen_bond_angstrom": 1.536, "share_of_its_oxygens_on_Si": 0.09, "share_of_its_oxygens_on_Hf": 0.55}, "Y": {"effective_coordination_number": 4.47, "oxygen_bond_angstrom": 2.234, "share_of_its_oxygens_on_Si": 0.0, "share_of_its_oxygens_on_Hf": 0.5}}, "strongest_Bragg_peak_of_the_outermost": {"Hf": 1.0, "Si": 0.54}, "fewest_bonds_to_cut_to_part_the_films": 2, "Si_O_Si_bridges": 47, "oxygens_on_one_Si": 2, "O_O_bonds": 0}, "structure_from_the_learned_potentials": {"cell_angstrom": [10.5, 10.5, 30.0], "elements": "Si O Si Si Si O O O O Si O O Si O O O O O Si O O Si O O Si Si O Si O Si O O O O Si O O Si O Si O O O Si Si O Si Si Si O Si O O O Si O O O O O O O O Si O O O O O Si O O Hf O Hf O O O O O O Hf O O O Hf Hf O Hf O O Hf Hf Hf O O Hf O Hf O O Hf Hf Hf O Hf O O O Hf O O Hf Hf Hf O O O O O O Hf O O Hf O O O O O O O O O O Hf O O Hf Hf O O O O O P O Y O P O P O O O Y O P O O O P O O P O O O O O", "tags": "00001001110001000001110011011001110110111000011011000011100110111100100022121212221221212222211121112112212222112212212112211122222111111211111111111111111111111111111111", "positions_angstrom": [[8.664, 9.329, 6.214], [10.185, 8.838, 6.154], [7.684, 6.596, 6.068], [7.259, 2.282, 8.494], [7.711, 8.854, 11.585], [2.057, 10.131, 6.136], [5.978, 1.662, 7.7], [2.595, 5.701, 11.287], [4.253, 7.657, 11.894], [2.843, 2.38, 9.06], [9.453, 3.037, 5.221], [3.985, 9.291, 7.611], [4.941, 5.082, 6.241], [10.144, 10.412, 9.546], [10.035, 4.465, 7.47], [1.264, 8.725, 8.199], [8.048, 9.364, 7.735], [1.68, 3.224, 8.267], [7.469, 8.053, 8.534], [3.774, 10.374, 12.275], [3.54, 7.35, 9.444], [2.472, 0.505, 11.493], [6.226, 5.941, 5.724], [8.746, 0.332, 5.604], [5.266, 4.425, 9.192], [3.88, 6.51, 10.799], [8.416, 2.32, 7.378], [9.087, 0.741, 10.48], [4.151, 3.273, 9.284], [5.539, 1.998, 6.154], [4.389, 0.881, 5.884], [0.127, 5.998, 12.275], [0.183, 8.164, 10.856], [7.821, 1.338, 9.679], [3.386, 0.126, 6.925], [2.601, 1.821, 10.563], [0.48, 4.986, 9.892], [2.026, 5.938, 6.088], [8.548, 10.239, 11.632], [4.757, 9.198, 11.695], [6.737, 3.706, 9.124], [6.88, 1.986, 5.231], [7.811, 8.13, 5.466], [4.512, 8.522, 8.912], [0.859, 4.606, 8.384], [9.817, 1.986, 11.22], [0.385, 2.32, 12.378], [1.22, 8.806, 6.578], [1.116, 5.098, 11.379], [5.09, 5.459, 10.447], [9.922, 4.499, 5.841], [8.8, 5.603, 5.446], [1.813, 5.718, 7.689], [5.887, 7.891, 8.393], [10.114, 7.517, 12.265], [1.223, 3.639, 12.037], [6.278, 9.178, 12.268], [4.932, 5.23, 7.844], [3.539, 5.602, 5.622], [2.032, 9.812, 10.494], [1.343, 1.006, 12.574], [0.9, 5.006, 5.325], [4.863, 9.546, 10.113], [0.757, 9.219, 9.704], [7.737, 8.287, 10.075], [8.508, 7.662, 12.313], [4.967, 3.49, 5.93], [1.839, 7.519, 5.835], [10.484, 8.123, 13.773], [8.409, 1.913, 5.807], [7.998, 6.759, 7.682], [3.024, 1.074, 8.168], [6.251, 5.263, 23.253], [7.363, 3.513, 22.963], [4.984, 10.453, 20.669], [10.084, 0.011, 22.765], [10.369, 7.202, 16.147], [7.693, 1.764, 24.777], [2.689, 2.565, 17.136], [4.884, 1.76, 24.729], [10.083, 3.506, 22.761], [3.587, 0.01, 24.352], [5.131, 5.314, 18.96], [2.115, 0.01, 22.96], [7.364, 0.015, 22.964], [10.05, 5.653, 17.473], [0.999, 1.76, 23.242], [9.035, 6.14, 19.344], [1.001, 8.76, 23.245], [2.442, 8.761, 24.775], [2.442, 1.763, 24.768], [8.839, 3.51, 24.35], [1.001, 5.259, 23.243], [4.873, 3.76, 20.653], [6.17, 3.219, 18.877], [8.14, 5.146, 17.263], [6.252, 8.764, 23.251], [8.401, 3.67, 19.97], [10.359, 3.418, 20.284], [9.77, 9.594, 15.655], [4.835, 0.013, 22.769], [10.25, 7.137, 20.56], [4.455, 3.5, 17.658], [8.838, 0.013, 24.352], [7.695, 5.261, 24.779], [9.716, 0.372, 17.266], [10.136, 1.761, 24.722], [4.885, 5.262, 24.728], [2.113, 7.01, 22.961], [6.248, 1.764, 23.252], [3.34, 3.461, 19.409], [6.279, 5.258, 21.127], [3.587, 7.009, 24.353], [3.585, 3.51, 24.352], [2.401, 5.488, 19.345], [10.082, 7.009, 22.761], [4.885, 8.76, 24.725], [5.626, 8.667, 21.241], [2.442, 5.26, 24.774], [10.039, 2.767, 13.736], [6.597, 7.377, 19.219], [8.841, 7.011, 24.353], [7.695, 8.767, 24.779], [0.779, 1.788, 21.124], [7.673, 1.786, 19.306], [5.758, 1.818, 20.989], [4.834, 7.011, 22.768], [10.137, 5.258, 24.718], [4.834, 3.511, 22.77], [2.114, 3.512, 22.957], [10.137, 8.756, 24.721], [9.852, 1.775, 19.004], [3.35, 7.382, 19.494], [0.732, 8.831, 21.098], [8.378, 0.818, 20.835], [10.184, 0.158, 20.578], [0.764, 5.316, 21.011], [7.363, 7.014, 22.968], [4.924, 6.861, 20.588], [7.24, 5.153, 19.02], [3.571, 5.343, 21.064], [0.904, 6.951, 18.831], [8.583, 8.626, 20.275], [4.798, 4.5, 15.966], [3.466, 0.863, 15.423], [3.872, 5.786, 16.022], [5.103, 1.546, 17.165], [2.235, 9.078, 18.58], [3.048, 5.365, 17.362], [0.022, 2.981, 15.203], [8.04, 8.702, 17.772], [7.477, 8.685, 19.198], [0.119, 9.817, 18.744], [3.246, 10.356, 19.944], [0.06, 4.387, 15.712], [6.495, 8.253, 16.18], [0.641, 4.329, 18.637], [9.687, 8.155, 15.15], [2.981, 6.013, 14.88], [6.561, 9.95, 19.328], [4.032, 9.726, 17.283], [2.244, 1.533, 16.16], [7.882, 0.908, 17.586], [1.407, 0.447, 16.779], [4.657, 0.299, 16.41], [9.759, 2.061, 16.094], [4.836, 6.948, 16.369], [1.499, 2.33, 15.024], [8.222, 7.765, 14.976], [5.715, 10.185, 15.522]]}, "structure_after_r2SCAN": {"cell_angstrom": [10.5, 10.5, 30.0], "elements": "Si O Si Si Si O O O O Si O O Si O O O O O Si O O Si O O Si Si O Si O Si O O O O Si O O Si O Si O O O Si Si O Si Si Si O Si O O O Si O O O O O O O O Si O O O O O Si O O Hf O Hf O O O O O O Hf O O O Hf Hf O Hf O O Hf Hf Hf O O Hf O Hf O O Hf Hf Hf O Hf O O O Hf O O Hf Hf Hf O O O O O O Hf O O Hf O O O O O O O O O O Hf O O Hf Hf O O O O O P O Y O P O P O O O Y O P O O O P O O P O O O O O", "tags": "00001001110001000001110011011001110110111000011011000011100110111100100022121212221221212222211121112112212222112212212112211122222111111211111111111111111111111111111111", "positions_angstrom": [[8.664, 9.329, 6.214], [10.185, 8.838, 6.154], [7.684, 6.596, 6.068], [7.259, 2.282, 8.494], [7.793, 8.825, 11.587], [2.057, 10.131, 6.136], [5.978, 1.662, 7.7], [2.607, 5.709, 11.281], [4.298, 7.643, 11.878], [2.852, 2.38, 9.058], [9.453, 3.037, 5.221], [3.985, 9.291, 7.611], [4.941, 5.082, 6.241], [10.202, 10.436, 9.557], [10.035, 4.465, 7.47], [1.264, 8.725, 8.199], [8.048, 9.364, 7.735], [1.68, 3.224, 8.267], [7.469, 8.053, 8.534], [3.841, 10.343, 12.264], [3.545, 7.346, 9.438], [2.551, 0.455, 11.46], [6.226, 5.941, 5.724], [8.746, 0.332, 5.604], [5.273, 4.425, 9.189], [3.899, 6.508, 10.793], [8.416, 2.32, 7.378], [9.122, 0.754, 10.476], [4.153, 3.281, 9.257], [5.539, 1.998, 6.154], [4.389, 0.881, 5.884], [0.133, 5.942, 12.254], [0.25, 8.128, 10.811], [7.857, 1.35, 9.671], [3.386, 0.126, 6.925], [2.681, 1.787, 10.555], [0.478, 4.995, 9.88], [2.026, 5.938, 6.088], [8.588, 10.23, 11.597], [4.83, 9.17, 11.691], [6.743, 3.706, 9.112], [6.88, 1.986, 5.231], [7.811, 8.13, 5.466], [4.512, 8.522, 8.912], [0.859, 4.606, 8.384], [9.837, 1.991, 11.246], [0.49, 2.273, 12.332], [1.22, 8.806, 6.578], [1.14, 5.074, 11.353], [5.099, 5.451, 10.441], [9.922, 4.499, 5.841], [8.8, 5.603, 5.446], [1.813, 5.718, 7.689], [5.887, 7.891, 8.393], [10.245, 7.505, 12.248], [1.307, 3.596, 11.947], [6.349, 9.136, 12.242], [4.932, 5.23, 7.844], [3.539, 5.602, 5.622], [2.107, 9.776, 10.451], [1.386, 0.927, 12.499], [0.9, 5.006, 5.325], [4.901, 9.537, 10.106], [0.795, 9.219, 9.699], [7.796, 8.212, 10.082], [8.652, 7.723, 12.386], [4.967, 3.49, 5.93], [1.839, 7.519, 5.835], [10.898, 8.097, 13.644], [8.409, 1.913, 5.807], [7.998, 6.759, 7.682], [3.024, 1.074, 8.168], [7.18, 4.946, 23.185], [8.292, 3.196, 22.894], [5.99, 10.119, 20.596], [11.013, -0.306, 22.697], [10.963, 6.982, 15.962], [8.622, 1.447, 24.708], [3.595, 2.98, 16.512], [5.813, 1.444, 24.66], [11.012, 3.189, 22.692], [4.516, -0.306, 24.283], [6.058, 5.053, 18.935], [3.044, -0.307, 22.891], [8.293, -0.301, 22.895], [10.896, 5.474, 17.402], [1.928, 1.444, 23.174], [9.98, 5.807, 19.356], [1.93, 8.444, 23.176], [3.371, 8.445, 24.706], [3.371, 1.446, 24.699], [9.768, 3.194, 24.281], [1.93, 4.942, 23.174], [5.747, 3.439, 20.523], [7.069, 2.953, 18.742], [9.065, 4.798, 17.263], [7.181, 8.448, 23.183], [9.296, 3.365, 19.989], [11.266, 3.178, 20.209], [10.874, 9.463, 15.691], [5.764, -0.303, 22.7], [11.192, 6.849, 20.515], [5.383, 3.521, 17.457], [9.767, -0.304, 24.283], [8.624, 4.945, 24.71], [10.712, 0.265, 17.254], [11.065, 1.445, 24.653], [5.814, 4.945, 24.659], [3.042, 6.694, 22.892], [7.177, 1.447, 23.184], [4.238, 3.258, 19.159], [7.155, 4.878, 21.084], [4.516, 6.693, 24.284], [4.514, 3.194, 24.283], [3.29, 5.241, 19.276], [11.011, 6.693, 22.693], [5.814, 8.444, 24.656], [6.614, 8.343, 21.195], [3.371, 4.944, 24.705], [10.343, 2.696, 13.787], [7.631, 6.936, 19.358], [9.77, 6.694, 24.284], [8.624, 8.45, 24.71], [1.647, 1.502, 21.035], [8.572, 1.53, 19.207], [6.71, 1.506, 20.854], [5.763, 6.694, 22.7], [11.066, 4.942, 24.649], [5.763, 3.194, 22.701], [3.043, 3.196, 22.888], [11.066, 8.439, 24.652], [10.684, 1.553, 18.945], [4.244, 7.137, 19.553], [1.668, 8.552, 21.032], [9.191, 0.396, 20.651], [11.064, -0.159, 20.528], [1.704, 5.022, 20.949], [8.292, 6.698, 22.9], [5.842, 6.546, 20.555], [8.18, 4.856, 19.009], [4.469, 5.002, 20.981], [1.796, 6.738, 18.758], [9.539, 8.326, 20.329], [5.899, 4.786, 15.978], [4.073, 0.88, 15.198], [5.008, 6.075, 16.198], [5.801, 1.573, 16.882], [3.219, 8.806, 18.526], [4.05, 5.441, 17.361], [0.554, 2.88, 15.154], [9.125, 8.218, 17.85], [8.471, 8.245, 19.215], [1.159, 9.647, 18.679], [4.271, 10.055, 19.883], [0.768, 4.281, 15.618], [7.329, 8.737, 16.512], [1.528, 4.098, 18.541], [10.369, 8.13, 15.145], [4.198, 6.551, 15.074], [7.383, 9.397, 19.097], [4.794, 9.765, 17.052], [2.981, 1.75, 15.949], [8.756, 0.449, 17.544], [2.269, 0.836, 16.897], [5.307, 0.349, 16.115], [10.372, 1.992, 16.138], [5.965, 7.122, 16.82], [1.999, 2.222, 14.816], [8.856, 8.088, 15.112], [6.375, 10.29, 15.221]]}, "notes_on_the_results": {"note": "This is one small cell. Its step scatters from cell to cell by 0.6 to 1.2 V, depending on the layer, so only the mean of many is a prediction. A state's shares are as the DFT code divides it among the atoms, and another division would give other shares. In 26 of the 114 cells in the mean, cutting 3 bonds or fewer would part the two films. The other 88 have a mean shift of −0.44 ± 0.13 V."}, "run_times": ["melt and quench of 2 cells with the learned potential PET-MAD, 64 runs (170 atoms): 2,610 to 5,539 s each on 4 vCPUs (AMD EPYC, Intel Xeon).", "r²SCAN relaxation, 128 runs (170 atoms): 126 to 662 s each on 16 vCPUs (AMD EPYC, Intel Xeon).", "HSE06 single point, 3 runs (170 atoms): 481 to 887 s each on 16 vCPUs (AMD EPYC, Intel Xeon)."]}